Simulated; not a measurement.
{"material": "amorphous In₈₉Hf₁₁ oxide", "family": "amorphous oxide semiconductors", "design": {"base": "In", "second": "Hf", "second_percent": 11, "third": null, "third_percent": 0, "fourth": null, "fourth_percent": 0}, "nominal_atomic_percent": {"Hf": 4.31, "In": 34.83, "O": 60.86}, "method": "One cell of this glass, which learned potentials quenched from the melt and DFT then relaxed. One cell's values scatter about the glass's. Springs kept the hot anions from pairing. So fast a quench leaves more disorder than a real glass has, and the composition may really crystallise or unmix. VASP then calculated the cells in r²SCAN+rVV10 at one k-point, without spin. A cell counts as relaxed if no force is over 0.15 eV/Å. A learned potential proposes how the ions follow a strain or a field, and directions in which it slides are pinned. That can leave one cell's modulus a fifth too high. The moduli are Voigt's averages, an upper bound. Neighbours are counted within 1.32 times the cation's usual distance to its three nearest anions, and their means are over the cations. The mean bond length averages each kind of bond's median. The formation energy is from the elements' crystals and molecules, whose runs had their own cutoff and k-meshes, with no correction. The electrons' responses are plain r²SCAN's. ε∞ is from our DFT code, by perturbation theory on a 3×3×3 mesh, with the cells as VASP had relaxed them. The ions' part of κ is VASP's, with Born charges from a finite field at one k-point. The spectrum is VASP's, of independent electrons on a 3×3×3 mesh, with the empty bands raised by HSE06's shift. Tauc's line is fitted where α is 30,000 to 200,000 per cm, and no gap is given where it ends well below the cells' lowest transitions. The index is at 633 nm, from our DFT code's ε∞, with that spectrum's dispersion.", "check_against_measurements": {"summary": "Against measurements on dense films and bulk glasses of oxides and oxynitrides, this method's mean error, and its root-mean-square error in a change, were: density 1% low and 5% (45 cases); Young's modulus 18% low and 21% (29 cases); index 1% high and 3% (34 cases); dielectric constant κ 3% low and 37% (76 cases); Tauc gap 13% low and 23% (31 cases, and 1 with no value). Over amorphous materials of all sorts, they were 1% high and 2% for 50 bond lengths, and 1% high and 13% for 53 coordination numbers. No formation energy or thermal conductivity was compared. Those cases had ε∞ from VASP's finite field at one k-point, so the index and κ with our DFT code's ε∞ haven't been compared with measurements.", "properties": {"density": {"bar": "met", "least_change_taken_as_resolved": "12%"}, "Young's modulus": {"bar": "missed, with an error in a change of 21% (23% among films), against a bar of 11% and 64% for predicting no change", "least_change_taken_as_resolved": "26%"}, "refractive index": {"bar": "missed, with an error in a change of 4.1% among films, against a bar of 3.5% and 19% for predicting no change", "least_change_taken_as_resolved": "7%"}, "dielectric constant κ": {"bar": "missed, with an error in a change of 37% (45% among films), against a bar of 15% and 90% for predicting no change", "least_change_taken_as_resolved": "57%"}, "mean bond length": {"bar": "missed, with an error in a change of 2.7% among films, against a bar of 2% and 22% for predicting no change", "least_change_taken_as_resolved": "4%"}, "mean coordination number": {"bar": "missed, with an error in a change of 13% (15% among films), against a bar of 10% and 69% for predicting no change", "least_change_taken_as_resolved": "17%"}}}, "atoms_in_the_cell": {"Hf": 5, "In": 34, "O": 61}, "density_g_per_cm3": 7.18, "youngs_modulus_gpa": 109.516, "mean_coordination": 5.872, "mean_bond_length_angstrom": 2.161, "formation_energy_ev_per_atom": -2.062, "static_dielectric_constant": 16.6, "refractive_index": 2.161, "bulk_modulus_gpa": 99.603, "shear_modulus_gpa": 41.586, "electronic_dielectric_constant": 4.429, "hse06_gap_between_levels_at_gamma_ev": 2.439, "failures": [], "structure_from_the_learned_potential": {"cubic_cell_side_angstrom": 11.023, "positions_angstrom": {"Hf": [[8.242, 7.461, 2.892], [2.396, 8.707, 4.842], [10.151, 2.132, 3.45], [3.184, 5.519, 6.94], [0.303, 5.465, 5.12]], "In": [[1.591, 9.921, 10.664], [1.617, 2.405, 5.495], [3.226, 7.335, 10.278], [10.624, 9.889, 3.076], [7.269, 9.353, 0.187], [9.203, 4.123, 1.129], [0.711, 2.069, 9.149], [3.602, 3.776, 0.547], [6.165, 10.879, 7.745], [5.028, 3.217, 4.238], [5.564, 8.036, 5.392], [0.652, 7.953, 7.679], [9.552, 10.749, 8.686], [4.612, 0.181, 5.0], [8.728, 8.02, 6.214], [8.278, 4.909, 4.41], [6.672, 5.655, 0.108], [7.573, 2.491, 9.671], [3.455, 5.751, 3.419], [0.508, 6.897, 2.007], [9.308, 5.037, 8.177], [2.433, 10.579, 7.683], [9.785, 0.832, 0.626], [2.339, 0.851, 2.518], [6.194, 4.934, 7.01], [6.021, 1.973, 1.43], [7.968, 2.252, 6.361], [3.826, 2.238, 8.553], [6.4, 7.673, 8.591], [4.829, 9.217, 2.33], [7.654, 11.012, 4.133], [4.61, 10.927, 10.616], [1.023, 5.192, 10.028], [9.886, 7.67, 10.615]], "O": [[5.671, 3.712, 0.137], [2.282, 8.784, 8.877], [9.172, 9.987, 10.668], [0.754, 0.801, 3.899], [5.024, 6.73, 7.043], [2.597, 5.666, 0.497], [4.239, 0.597, 7.187], [5.213, 6.672, 10.043], [5.63, 1.453, 9.462], [1.841, 1.68, 7.383], [9.57, 4.512, 6.041], [7.932, 2.039, 0.645], [10.634, 6.596, 8.993], [7.966, 0.868, 8.061], [3.307, 10.274, 3.458], [9.752, 1.655, 9.742], [7.596, 3.586, 7.894], [4.104, 7.672, 3.698], [0.282, 3.452, 4.334], [5.987, 9.739, 4.076], [0.957, 7.967, 0.14], [8.281, 4.525, 10.26], [0.566, 10.911, 9.035], [2.188, 6.914, 5.75], [1.441, 5.69, 3.382], [7.309, 6.885, 4.714], [6.754, 3.786, 5.333], [1.64, 4.407, 6.31], [6.51, 0.752, 5.832], [2.928, 0.425, 9.651], [9.705, 8.246, 1.738], [2.381, 6.143, 8.665], [1.056, 8.504, 3.331], [9.727, 8.936, 7.828], [0.759, 10.922, 1.285], [10.574, 7.015, 6.156], [8.623, 3.396, 3.077], [3.777, 1.635, 1.193], [4.36, 4.188, 2.489], [6.664, 8.212, 1.845], [3.624, 9.157, 0.486], [3.987, 9.347, 5.967], [6.037, 1.55, 3.427], [9.177, 0.297, 2.593], [7.752, 6.355, 7.541], [8.891, 9.121, 4.277], [10.663, 2.569, 1.491], [6.858, 8.953, 6.894], [5.967, 9.615, 9.476], [10.6, 5.64, 0.595], [5.992, 10.78, 1.135], [2.382, 3.219, 9.918], [9.144, 1.283, 5.043], [4.418, 4.028, 7.711], [3.368, 1.889, 4.467], [7.81, 7.487, 10.31], [1.277, 9.56, 6.263], [7.779, 5.715, 1.889], [9.821, 6.187, 3.642], [10.943, 3.937, 8.825], [4.247, 4.938, 5.169]]}}, "structure_relaxed_by_dft": {"cubic_cell_side_angstrom": 11.011, "positions_angstrom": {"Hf": [[8.238, 7.451, 2.892], [2.385, 8.699, 4.826], [10.133, 2.122, 3.459], [3.176, 5.52, 6.922], [0.299, 5.444, 5.116]], "In": [[1.594, 9.905, 10.643], [1.605, 2.393, 5.498], [3.222, 7.324, 10.279], [10.616, 9.882, 3.067], [7.266, 9.348, 0.192], [9.2, 4.111, 1.131], [0.711, 2.065, 9.15], [3.625, 3.769, 0.537], [6.157, 10.88, 7.736], [5.0, 3.23, 4.256], [5.549, 8.026, 5.387], [0.647, 7.949, 7.644], [9.541, 10.748, 8.666], [4.612, 0.2, 4.979], [8.698, 8.006, 6.214], [8.258, 4.891, 4.399], [6.681, 5.65, 0.103], [7.541, 2.505, 9.67], [3.469, 5.751, 3.316], [0.522, 6.877, 1.997], [9.303, 5.037, 8.172], [2.44, 10.56, 7.659], [9.776, 0.827, 0.626], [2.332, 0.862, 2.512], [6.189, 4.941, 7.006], [6.032, 1.985, 1.462], [7.976, 2.275, 6.357], [3.815, 2.24, 8.532], [6.385, 7.672, 8.59], [4.826, 9.211, 2.329], [7.651, 10.985, 4.148], [4.606, 10.939, 10.618], [1.024, 5.18, 10.023], [9.879, 7.677, 10.591]], "O": [[5.69, 3.698, 0.106], [2.29, 8.762, 8.844], [9.172, 9.969, 10.648], [0.743, 0.79, 3.892], [5.0, 6.733, 7.046], [2.627, 5.667, 0.566], [4.234, 0.616, 7.155], [5.205, 6.65, 10.035], [5.619, 1.449, 9.433], [1.827, 1.674, 7.384], [9.542, 4.449, 6.036], [7.927, 2.026, 0.648], [10.639, 6.595, 8.985], [7.96, 0.886, 8.055], [3.295, 10.269, 3.45], [9.743, 1.665, 9.738], [7.567, 3.596, 7.896], [4.077, 7.672, 3.701], [0.292, 3.456, 4.305], [5.981, 9.721, 4.071], [0.977, 7.944, 0.134], [8.292, 4.528, 10.247], [0.565, 10.886, 9.023], [2.127, 6.931, 5.804], [1.455, 5.704, 3.407], [7.296, 6.87, 4.706], [6.726, 3.79, 5.33], [1.637, 4.39, 6.304], [6.518, 0.767, 5.829], [2.922, 0.43, 9.634], [9.703, 8.228, 1.731], [2.419, 6.091, 8.695], [1.047, 8.483, 3.327], [9.711, 8.931, 7.811], [0.756, 10.899, 1.277], [10.512, 6.96, 6.172], [8.59, 3.364, 3.074], [3.779, 1.633, 1.187], [4.429, 4.177, 2.462], [6.656, 8.191, 1.841], [3.625, 9.15, 0.486], [3.969, 9.348, 5.959], [6.004, 1.546, 3.452], [9.152, 0.293, 2.595], [7.739, 6.356, 7.542], [8.883, 9.095, 4.272], [10.664, 2.556, 1.499], [6.841, 8.952, 6.889], [5.956, 9.614, 9.472], [10.606, 5.616, 0.597], [5.994, 10.775, 1.15], [2.379, 3.219, 9.925], [9.154, 1.264, 5.062], [4.409, 4.003, 7.652], [3.343, 1.904, 4.444], [7.799, 7.48, 10.3], [1.256, 9.58, 6.227], [7.773, 5.698, 1.894], [9.814, 6.158, 3.633], [10.942, 3.932, 8.787], [4.202, 4.976, 5.123]]}}, "run_times": ["r²SCAN response to a field in our DFT code, 3 runs (97 to 102 atoms): 29 to 38 s each on one H100."]}